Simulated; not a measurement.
{"property": "migration barrier of a dopant or an impurity", "host": "MoS2", "host_structure": "bulk 2H", "guest": "C", "defect": "interstitial C", "charge": -2, "unpaired_electrons": 0, "choice_of_charge": "A rough first look in r²SCAN tried the charges +4, +2, 0 and −2, and set aside +4 and +2, for which it had no lowest form that held its carriers. This one was taken as the lowest of the rest over part of the gap. It needn't be the stable one at a given Fermi level.", "definition": "The highest point of the lowest path that was found on which the guest can travel without end in at least one direction, counted from the defect's lowest form (a form is a relaxed local minimum), at a fixed charge and spin. As for diffusion in equilibrium, the path needn't pass through that form, though a guest that starts there has to get out of it first. The guest may take a host atom's site while that atom stays beside it (within 3.3 Å for the lowest form, unless the path has a lower one, and about 4.7 Å on the way, or 0.3 Å more in the larger cell). It leaves out the energy to form the defect, and any trapping at others.", "method": "Plane-wave PAW DFT in our DFT code, on the host's measured lattice (Physical Review B 65, 092105, 2002), with the supercell fixed and all atoms free, but for one far atom in each layer, whose two coordinates along the layer were fixed to keep the layers in register. Forms were relaxed from many starts and joined by climbing-image elastic bands, in r²SCAN at 420 eV, in 72 sites with one mean-value k-point. The search then went on from its low forms and hops in 192 sites with one mean-value k-point. In all it took 188 relaxations and 139 bands in r²SCAN. r²SCAN's barrier is from single points on the deciding structures, at 520 eV with 2×2×2 k-points. HSE06's adds to each of those the change from r²SCAN to HSE06 in the 72-site cell, where both relaxed the forms and the bands. HSE06 had no search of its own. The barrier has no spin polarisation. Single points at 420 eV, with the searches' k-points, then tested the lowest form and the highest saddle against r²SCAN's triplet and, if that lay under 2.5 eV above, against a start with opposite spins. Warnings about magnetism can come from those. A charged cell has a uniform background, and no correction, which would nearly cancel in a barrier. There is no zero-point, thermal, spin–orbit or added dispersion term.", "known_errors": "Against measured barriers of interstitials, r²SCAN missed 13 in covalent semiconductors, mostly silicon, by 0.11 eV on average (at worst 0.75 too low); 5 of H, Li and He in TiO₂, SnO₂ and In₂O₃ by 0.42 eV on average (at worst 1.15 too low); and 10 loosely measured ones, most in nitrides, by 0.43 eV on average (at worst 1.15 too low). HSE06 did about as well. None was of a halogen or in HfO₂, ZrO₂ or Al₂O₃, and a measured barrier can include trapping or be along a harder direction. The search can miss a lower form or path. A second one, with other random starts and twice the effort, moved 3 of 97 barriers by over 0.1 eV. VASP, on the same structures, came within 0.02 eV of 18 r²SCAN barriers of closed-shell defects in hosts with a gap, on average, and 0.11 at worst.", "doubts": ["Some of these results are doubtful; see the notes after them."], "migration_barrier_eV": {"r2SCAN": null, "HSE06": null}, "why_null": {"r2SCAN": "At the highest saddle, r²SCAN has a spin-polarised state 0.18 eV lower, in which electrons have spread into the host's conduction band, so the defect doesn't hold this charge there.", "HSE06": "At the highest saddle, r²SCAN has a spin-polarised state 0.18 eV lower, in which electrons have spread into the host's conduction band, so the defect doesn't hold this charge there."}, "path": {"about": "Structures and energies here are r²SCAN's as relaxed, before the final single points, and energies count from form A. A letter stands for all of a form's copies by symmetry, and a hop may be taken either way. Up to five of the lowest forms are listed, with those on the path. Other atoms than those named may lie well off their sites.", "forms": {"A": {"r2SCAN_energy_eV": 0.0, "is": "C 0.6 Å from a site of S, with a displaced S atom 1.7 Å from it. Nearest to the guest are 1 S at 1.66 Å."}, "B": {"r2SCAN_energy_eV": 2.46, "is": "C between the sites. Nearest to the guest are 3 Mo at 2.01 to 2.02 Å and 6 S at 2.43 to 2.44 Å."}, "C": {"r2SCAN_energy_eV": 2.49, "is": "C 1.0 Å from a site of S. Nearest to the guest are 2 S at 1.69 to 1.85 Å and 1 Mo at 2.10 Å."}, "D": {"r2SCAN_energy_eV": 2.77, "is": "C between the sites. Nearest to the guest are 2 S at 1.72 to 1.77 Å and 2 Mo at 2.12 to 2.13 Å."}, "E": {"r2SCAN_energy_eV": 2.89, "is": "C between the sites. Nearest to the guest are 3 S at 1.78 Å and 1 Mo at 2.07 Å."}, "F": {"r2SCAN_energy_eV": 3.09, "is": "C between the sites. Nearest to the guest are 2 S at 1.72 to 1.74 Å and 1 Mo at 2.04 Å."}}, "hops": [{"hop": 1, "between": ["A", "F"], "largest_moves": "C by 1.4 Å", "r2SCAN_energies_along_it_eV": [0.0, 0.2, 1.17, 2.51, 2.68, 3.05, 3.09]}, {"hop": 2, "between": ["A", "F"], "largest_moves": "C by 1.8 Å and S by 1.0 Å", "r2SCAN_energies_along_it_eV": [0.0, 0.48, 2.47, 2.74, 3.09, 3.18, 3.09], "is_the_highest": true}], "a_sequence_of_hops_that_repeats": [1, 2], "at_the_highest_saddle": "Nearest to the guest are 2 S at 1.72 Å and 1 Mo at 2.05 Å."}, "r2SCAN_as_relaxed_by_sites_in_the_supercell_eV": {"72": 3.24, "192": 3.18, "72, for the larger cell's form and saddle": 3.31}, "structures": {"about": "The cells are the host's measured ones. The atoms are those within 4.5 Å of the guest, in Å from it, as r²SCAN relaxed them. The saddle needn't lie beside the lowest form.", "space_group": "P6_3/mmc (194)", "conventional_cell_ang": [[3.169, 0.0, 0.0], [-1.585, 2.744, 0.0], [0.0, 0.0, 12.324]], "supercell_ang": [[12.676, 0.0, 0.0], [-6.338, 10.978, 0.0], [0.0, 0.0, 24.648]], "lowest_form": ["C 0.00 0.00 0.00", "S 0.01 0.00 -1.66", "Mo 0.00 1.80 1.14", "Mo 1.56 -0.90 1.14", "Mo -1.56 -0.90 1.14", "S 0.00 0.00 2.74", "S 3.09 -0.01 -0.50", "S 1.53 2.68 -0.50", "S -1.54 2.68 -0.50", "S 1.56 -2.68 -0.49", "S -3.10 -0.01 -0.50", "S -1.56 -2.68 -0.50", "Mo 3.17 1.83 1.03", "Mo -3.17 1.83 1.03", "Mo 0.00 -3.66 1.03", "S 1.61 2.77 2.61", "S 3.20 0.01 2.61", "S -3.21 0.01 2.61", "S -1.59 -2.79 2.61", "S -1.62 2.77 2.61", "S 1.59 -2.79 2.61", "S -0.01 1.84 -3.77", "S 1.59 -0.93 -3.77", "S -1.60 -0.93 -3.77"], "highest_saddle": ["C 0.00 0.00 0.00", "S 0.77 -1.34 -0.77", "S -0.77 1.34 -0.76", "Mo -1.31 -0.75 1.40", "Mo 2.30 -0.47 0.90", "Mo 0.74 2.23 0.90", "S 2.40 1.39 -0.65", "S 0.68 -1.42 2.53", "S -0.89 1.31 2.54", "S -2.58 -1.49 -0.42", "Mo 0.65 -3.20 0.97", "Mo -2.45 2.16 0.96", "S 2.27 1.31 2.49", "S -0.96 -0.55 -3.63", "S 3.86 -1.45 -0.62", "S 0.67 4.07 -0.62", "S -0.99 -4.13 -0.52", "S -4.07 1.21 -0.52", "S 2.22 -0.54 -3.65", "S 0.64 2.20 -3.65", "Mo -2.63 -3.30 1.12", "Mo -4.17 -0.62 1.12", "S -2.88 -1.67 2.89"]}, "notes_on_the_results": {"doubts": ["r²SCAN's barrier changed by -0.13 eV from the smaller supercell to the larger, so it may not be converged in the cell's size. The larger has twice as many layers but is only 15% wider, so the guest is hardly more dilute along them.", "In r²SCAN, at the highest saddle, 3.9 electrons are in levels that lie above the host's conduction edge or under 0.15 eV below it, so they may be the host's, and the defect may not hold this charge there.", "At the highest saddle the closed shell isn't the lowest electronic state. With opposite spins free to part, and no net moment, a single point is lower in r²SCAN by 0.18 eV; in HSE06, on r²SCAN's structure in the smaller cell, by 0.08 eV. In r²SCAN a state with two unpaired electrons is 0.18 eV lower than the closed shell. The barrier as calculated is the closed shell's, and so may be too high, though another hop, which wasn't tested, could limit its fall."]}, "warnings_in_any_run_including_those_set_aside": {"cutoff_below_recommended": "The cutoff of 420 eV is below the recommended 500 eV.", "lost_moment": "An atom or the cell lost its initial magnetic moment.", "neb_end_point": "The last end point has a residual force of 0.17 eV/Å, so the barrier from this end point is underestimated.", "neb_electronic_states": "The barrier may be based on energies from two different electronic states.", "barrier_in_doubt": "The path is highest at an end point, so it has no barrier, to the accuracy of force_tolerance.", "gap_may_close": "The band gap may be spurious or overestimated because this calculation uses exact exchange with too few k-points."}, "run_times": ["a first look at one charge, with several r²SCAN relaxations side by side, in our DFT code (73 atoms): 362 s on 16 vCPUs (Intel Xeon).", "a stretch of the search, which is many r²SCAN relaxations and elastic bands, in our DFT code, 8 runs (73 to 193 atoms): 1,467 to 7,013 s each on 16 vCPUs (AMD EPYC, Intel Xeon).", "r²SCAN single point, in our DFT code, 2 runs (73 atoms): 19 to 30 s each on 16 vCPUs (AMD EPYC).", "a stretch of the search, which is many r²SCAN relaxations and elastic bands, in our DFT code (193 atoms): 8,060 s on 32 vCPUs (AMD EPYC).", "r²SCAN single point, at the higher cutoff and on the finer mesh, in our DFT code, 5 runs (193 atoms): 250 to 337 s each on 16 vCPUs (AMD EPYC).", "relaxations in r²SCAN and then in HSE06, in our DFT code (73 atoms): 78 s on 16 vCPUs (AMD EPYC).", "elastic bands in r²SCAN and then in HSE06, with their ends' relaxations, in our DFT code, 4 runs (73 atoms): 498 to 1,408 s each on 16 vCPUs (AMD EPYC).", "HSE06 single point, in our DFT code (73 atoms): 102 s on 16 vCPUs (AMD EPYC).", "r²SCAN single points that test a closed shell against spin-polarised states, in our DFT code (193 atoms): 930 s on 16 vCPUs (AMD EPYC).", "r²SCAN and HSE06 single points that test a closed shell against spin-polarised states, in our DFT code, 2 runs (73 atoms): 465 to 515 s each on 16 vCPUs (AMD EPYC)."]}